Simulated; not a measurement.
{"formula": "PdPt14As", "space_group": "Amm2", "property": "orbital make-up of the electronic states", "method": {"name": "r²SCAN, with Löwdin's projections of the states", "program": "our DFT code", "known_error": "In our tests on 61 crystals, our DFT code and VASP agreed within 0.05 eV on a centre and 1 point on a share nine times in ten, but another choice of orbitals often changes a share by 10 to 60% of itself, and typically moves a centre by 0.1 eV, or by 0.3 for an early metal's d and 0.7 for a metal's p."}, "notes": ["Our DFT code projects the states on free atoms' orbitals, made orthogonal by Löwdin's method, and our own script averages over energy, so counts and shares are approximate.", "A shell's centre is the mean energy of the middle 80% of its filled states, over all its element's atoms, and its marks are the means around their 10% and 90% points. Its count includes its share of the bonds, so a formally empty shell has one too.", "Energies are from the Fermi level, and states are counted down to −12 eV, or −17 for As 4s and As 4p. A shell may have gaps between its marks, so its centre is a mean and needn't be a level. Weight in a distant band can pull a mark far out, and the centre too.", "Densities of states are of both spins, and are converged to about 5%, except beside narrow peaks and in dips. Those at the Fermi level are averaged over about 0.1 eV, so beside a steep edge they take in its tail.", "The rest of the states lies in shells that aren't named, such as most elements' outer s, or in no orbital, as between the atoms. Most metals' empty p shells aren't projected on, so their neighbours' counts and shares take in part of that weight.", "These states are calculated without spin–orbit coupling, which would split Pt 5d."], "structure": {"cell": {"a": 9.557, "b": 5.436, "c": 9.552}, "sites": [["Pd", "2a", 0, 0, 0], ["Pt", "2b", 0.5, 0, 0.0103], ["Pt", "2b", 0.5, 0, 0.5104], ["Pt", "4c", 0.2504, 0, 0.2559], ["Pt", "4c", 0.2508, 0, 0.7618], ["Pt", "4d", 0, 0.2483, 0.2521], ["Pt", "4e", 0.5, 0.2499, 0.2604], ["Pt", "8f", 0.247, 0.2465, 0.5085], ["As", "2a", 0, 0, 0.5239]], "relaxed_in": "r²SCAN", "starting_structure": "a calculated one from the Alexandria database"}, "values": {"filled_shells": {"Pd 4d": {"electrons_per_atom": 9.2, "centre_eV": -2.97, "lower_mark_eV": -5.5, "upper_mark_eV": -1.0}, "Pt 5d": {"electrons_per_atom": 8.9, "centre_eV": -3.34, "lower_mark_eV": -6.0, "upper_mark_eV": -0.9}, "As 4s": {"electrons_per_atom": 1.8, "centre_eV": -11.56, "lower_mark_eV": -13.1, "upper_mark_eV": -2.2}, "As 4p": {"electrons_per_atom": 3.2, "centre_eV": -5.47, "lower_mark_eV": -7.6, "upper_mark_eV": -1.6}}, "states_at_the_fermi_level_per_eV_per_atom": 1.07, "mean_states_per_eV_per_atom_in_ranges_from_the_fermi_level": {"−1.5 to 0 eV": 1.27, "−0.3 to 0 eV": 1.03, "0 to 0.3 eV": 0.99, "0 to 1.5 eV": 0.54}, "shares_at_the_fermi_level_percent": {"Pt 5d": 85, "Pd 4d": 6, "As 4p": 1, "As 4s": 1, "the rest": 7}, "states_at_the_fermi_level_per_eV_per_atom_of_its_element": {"Pd 4d": 0.95, "Pt 5d": 1.04, "As 4s": 0.12, "As 4p": 0.22}}, "ground_state": {"method": "r²SCAN", "program": "our DFT code", "energy_above_hull_meV_per_atom": 49, "magnetic_order": "none"}, "notes_on_the_results": {"notes": ["Within 1.5 eV of the Fermi level the density of states, per eV and atom and averaged over about 0.1 eV, is highest (2.58) at the lower end of that range. Within 1.5 eV of the Fermi level it is lowest (0.29) at +1.35 eV."]}, "run_times": {"this_property": ["Our DFT code, r²SCAN single point with density of states (16 atoms, 256 k-points, 1,372-point k-mesh for the density of states): 2.6 min on 16 vCPUs (Intel Xeon)."]}}